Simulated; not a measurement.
{"formula": "C10H10Na2O8S2", "space_group": "P2_1/c", "property": "refractive index and optical absorption", "method": {"name": "r²SCAN+rVV10 by independent particles, moved to HSE06's gap, without excitons, local fields, phonons or spin–orbit coupling", "program": "dft", "known_error": "In our tests on 54 crystals with direct gaps over 1.2 eV, it missed the refractive index measured below the gap by 3% on average, while Abbe numbers were about a quarter too high, and absorption near the edge was often only half the measured."}, "notes": ["Local fields, which are strong in a molecule or a molecular ion, would lower the index most along its bonds, and can halve the birefringence, though they hardly changed a carbonate's.", "The onsets share the error of HSE06's gap. In our tests on 150 semiconductors to which it gave 1 to 4 eV, HSE06 missed the measured gap by 0.3 eV on average, and was up to about 1 eV too narrow in ionic ones.", "Coordinates of k are in the reciprocal axes of the conventional cell.", "The remaining notes are on the crystal's structure and ground state.", "The gap in r²SCAN+rVV10 is typically 20 to 30% too narrow, by our tests."], "caution": "The crystal's structure or ground state is in some doubt; see the notes after the results.", "structure": {"cell": {"a": 11.388, "b": 5.481, "c": 10.557, "beta": 97.23}, "sites": [["Na", "4e", 0.0874, 0.0976, 0.1599], ["H", "4e", 0.1227, 0.1456, 0.8806], ["H", "4e", 0.1336, 0.5798, 0.2943], ["H", "4e", 0.3156, 0.237, 0.8662], ["H", "4e", 0.3201, 0.5635, 0.6419], ["H", "4e", 0.4674, -0.0196, 0.7919], ["C", "4e", 0.3529, 0.6298, 0.0273], ["C", "4e", 0.3865, 0.6787, 0.6076], ["C", "4e", 0.4077, 0.2232, 0.3968], ["C", "4e", 0.4385, 0.0247, 0.4802], ["C", "4e", 0.4929, 0.1326, 0.8545], ["O", "4e", 0.0922, 0.0752, 0.7979], ["O", "4e", 0.1351, 0.7354, 0.5424], ["O", "4e", 0.1745, 0.1692, 0.5173], ["O", "4e", 0.1833, 0.6077, 0.8395], ["S", "4e", 0.1994, 0.5813, 0.9792]], "relaxed_in": "r²SCAN+rVV10", "starting_structure": "a measured one from the Crystallography Open Database"}, "values": {"refractive_index_at_long_wavelengths": 1.75, "electronic_permittivity": 3.07, "refractive_index_at_589_nm": 1.81, "refractive_index_at_589_nm_by_polarisation": {"along c": 1.71, "along b": 1.84, "perpendicular to the bc plane": 1.87}, "birefringence_at_long_wavelengths": 0.125, "birefringence_at_589_nm": 0.155, "abbe_number": 17, "onset_of_direct_absorption_at_1_per_μm_eV": 3.75, "onset_above_band_gap_eV": 0.0, "onset_of_direct_absorption_at_10_per_μm_eV": 3.75, "direct_absorption_at_589_nm_per_μm": 0, "efficiency_of_an_ideal_solar_cell_0.5_μm_thick_by_direct_absorption_percent": 0.4}, "ground_state": {"method": "r²SCAN+rVV10", "program": "dft", "energy_above_hull_meV_per_atom": 147, "magnetic_order": "none"}, "notes_on_the_results": {"notes": ["Every transition is moved up by 0.68 eV, which makes the least direct gap 3.75 eV, as in HSE06. That is also its band gap.", "The transition across r²SCAN+rVV10's least direct gap, at the zone-boundary point k = (0.5, 0.5, −0.5), is weak: its Kane energy 2|p|²/m is 0.80 eV, as a mean over polarisations. Several states lie at each end, and the Kane energy is summed over those at one end. The first transition at that point whose mean Kane energy is 1 eV or more lies 0.89 eV higher. But absorption is strong just above that gap, so the transition across the least direct gap doesn't describe the edge.", "Some polarisation reaches 1 per μm at 3.75 eV, and at 4.17 eV all of them do, a spread of 0.42 eV. The first polarisation lies nearly perpendicular to the bc plane and the last along b, 90° apart.", "Up to 11 eV, the mean ε₂, smoothed by 0.1 eV, has peaks of 3.6 at 4.7 eV, 4.6 at 5.0 eV, 2.1 at 5.9 eV and 2.1 at 7.0 eV.", "The remaining notes are on the crystal's structure and ground state.", "Its volume ends 5% smaller than in the measured structure from which it began."]}, "run_times": {"this_property": ["HSE06 single point with band energies (64 atoms, 8 k-points, bands at 4 k-points): 24 s on 32 vCPUs (AMD EPYC).", "r²SCAN+rVV10 single point with independent-particle optics (64 atoms, 32 k-points, 16-point k-mesh for the optics, 285 bands, k·p interpolation between the k-points): 40 s on 16 vCPUs (AMD EPYC).", "r²SCAN+rVV10 single point with independent-particle optics (64 atoms, 32 k-points, 1 k-point for the optics, 90 empty bands): 29 s on 16 vCPUs (AMD EPYC).", "Together these used 31 vCPU-minutes."]}}